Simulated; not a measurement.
{"formula": "SrAgAlSn2", "space_group": "I-4m2", "property": "orbital make-up of the electronic states", "method": {"name": "r²SCAN, with Löwdin's projections of the states", "program": "our DFT code", "known_error": "In our tests on 61 crystals, our DFT code and VASP agreed within 0.05 eV on a centre and 1 point on a share nine times in ten, but another choice of orbitals often changes a share by 10 to 60% of itself, and typically moves a centre by 0.1 eV, or by 0.3 for an early metal's d and 0.7 for a metal's p."}, "notes": ["Our DFT code projects the states on free atoms' orbitals, made orthogonal by Löwdin's method, and our own script averages over energy, so counts and shares are approximate.", "A shell's centre is the mean energy of the middle 80% of its filled states, over all its element's atoms, and its marks are the means around their 10% and 90% points. Its count includes its share of the bonds, so a formally empty shell has one too.", "Energies are from the Fermi level, and states are counted down to −12 eV, or −17 for Al 3p, Sn 5s and Sn 5p. A shell may have gaps between its marks, so its centre is a mean and needn't be a level. Weight in a distant band can pull a mark far out, and the centre too.", "Densities of states are of both spins, and are converged to about 5%, except beside narrow peaks and in dips. Those at the Fermi level are averaged over about 0.1 eV, so beside a steep edge they take in its tail.", "The rest of the states lies in shells that aren't named, such as most elements' outer s, or in no orbital, as between the atoms. Most metals' empty p shells aren't projected on, so their neighbours' counts and shares take in part of that weight.", "The empty d shell of Sr is projected on for the shares, and not for the counts.", "The d shell of Sr is wide enough to take in part of the neighbours' states, so its weight at the Fermi level can be too high.", "These states are calculated without spin–orbit coupling, which would split Sn 5p."], "values": {"filled_shells": {"Ag 4d": {"electrons_per_atom": 9.8, "centre_eV": -5.45, "lower_mark_eV": -6.0, "upper_mark_eV": -4.3}, "Al 3p": {"electrons_per_atom": 2.2, "centre_eV": -4.15, "lower_mark_eV": -8.9, "upper_mark_eV": -1.4}, "Sn 5s": {"electrons_per_atom": 1.4, "centre_eV": -8.19, "lower_mark_eV": -9.9, "upper_mark_eV": -3.2}, "Sn 5p": {"electrons_per_atom": 3.3, "centre_eV": -3.18, "lower_mark_eV": -6.5, "upper_mark_eV": -0.9}}, "states_at_the_fermi_level_per_eV_per_atom": 0.29, "mean_states_per_eV_per_atom_in_ranges_from_the_fermi_level": {"−1.5 to 0 eV": 0.28, "−0.3 to 0 eV": 0.27, "0 to 0.3 eV": 0.28, "0 to 1.5 eV": 0.41}, "shares_at_the_fermi_level_percent": {"Sn 5p": 34, "Sr 4d": 15, "Al 3p": 12, "Sn 5s": 11, "Ag 4d": 4, "the rest": 23}, "states_at_the_fermi_level_per_eV_per_atom_of_its_element": {"Sr 4d": 0.22, "Ag 4d": 0.055, "Al 3p": 0.17, "Sn 5s": 0.082, "Sn 5p": 0.25}}, "structure": {"cell": {"a": 4.712, "c": 11.679}, "sites": [["Sr", "2a", 0, 0, 0], ["Ag", "2c", 0, 0.5, 0.25], ["Al", "2d", 0, 0.5, 0.75], ["Sn", "4e", 0, 0, 0.3785]], "relaxed_in": "r²SCAN", "starting_structure": "a calculated one from the Alexandria database"}, "ground_state": {"method": "r²SCAN", "program": "our DFT code", "energy_above_hull_meV_per_atom": 68, "magnetic_order": "none"}, "notes_on_the_results": {"notes": ["Within 1.5 eV of the Fermi level the density of states, per eV and atom and averaged over about 0.1 eV, is highest (0.60) at +0.45 eV. Within 1.5 eV of the Fermi level it is lowest (0.20) at −0.35 eV."]}, "run_times": {"this_property": ["Our DFT code, r²SCAN single point with density of states, 2 runs (5 atoms, 8×8×8 k-mesh, 15×15×15 k-mesh for the density of states): 50 to 53 s each on 4 vCPUs (AMD EPYC).", "Of these, the runs added for the analysis of the shells (methods run: r²SCAN) used 3.3 vCPU-minutes.", "Of these, the runs added for the analysis of the Fermi level (methods run: r²SCAN) used 3.5 vCPU-minutes.", "A calculation may also rest on runs that weren't added for it."]}}